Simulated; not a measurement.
{"formula": "ZnMnO3", "space_group": "R-3", "property": "band gap", "method": {"name": "HSE06, without phonons or spin–orbit coupling", "program": "dft", "known_error": "In our tests on 44 magnetic insulators of 3d metals, HSE06 missed the measured gap, mostly an edge of absorption, by 0.7 eV on average, and was usually too wide."}, "notes": ["The least direct gap is taken within one spin.", "HSE06's band edges were sought on its k-mesh, at points where the ground state's bands lie at or near their edges, and where its own levels pointed to a narrower gap. So a place that symmetry doesn't fix is usually taken from those bands, and is only rough.", "Excitations within a partly filled d shell can absorb light far below this gap.", "Coordinates of k are in the reciprocal axes of the conventional cell.", "The remaining notes are on the crystal's structure and ground state.", "r²SCAN+U can choose the wrong magnetic order, or give one to a crystal that really has none."], "structure": {"cell": {"a": 4.961, "c": 13.757}, "sites": [["Zn", "6c", 0, 0, 0.1339], ["Mn", "6c", 0, 0, 0.3408], ["O", "18f", 0.0155, 0.3745, 0.9229]], "relaxed_in": "r²SCAN+U (U = 1.7 eV on Mn)", "starting_structure": "a calculated one from the Materials Project"}, "values": {"band_gap_eV": 3.3, "gap_type": "indirect", "valence_top_at": "near k = (0.28, 0.16, 0.88)", "conduction_bottom_at": "near k = (0.2, 0.4, 1)", "least_direct_gap_eV": 3.37, "least_direct_gap_at": "near k = (0.24, 0.31, 1)", "sizes_of_the_largest_moments_within_atomic_spheres_μB": {"Mn": 2.65}}, "ground_state": {"method": "r²SCAN+U", "program": "dft", "energy_above_hull_meV_per_atom": 8, "band_gap_eV": 2.07, "magnetic_order": "ferromagnetic"}, "notes_on_the_results": {"notes": ["Both edges belong to the majority spin."]}, "run_times": {"this_property": ["HSE06 single point with band energies (10 atoms, 81 k-points, bands at 3 k-points, spin-polarised): 11 min on 16 vCPUs (Intel Xeon)."]}}